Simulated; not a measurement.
{"formula": "Ni(H2PO2)2·6H2O", "space_group": "C2/c", "property": "relaxed structure and formation energy", "method": {"name": "r²SCAN+rVV10", "program": "dft", "known_error": "On molecular and organic crystals with hydrogen in our tests, none with a Hubbard U, it put 14 formation energies 0.1 eV per atom below their measured enthalpies, and made volumes 5% too small, on average. Its competing phases and elements may have used any of our builds. Put on one zero, their energies agreed within 0.13 meV per atom in nine of ten, but about one magnetic run in fifty ended in another state."}, "notes": ["The hull is built from a list of measured and predicted phases of these elements, in the same method. Most of those were relaxed by a learned potential and then loosely by DFT, which in a few left the potential's cell as it was.", "In our tests the cohesive energies of 22 transition metals missed by 0.4 eV per atom on average, and a compound carries its elements' errors in proportion.", "The formation energy leaves out zero-point energy, which matters with so much hydrogen.", "The cohesive energy is relative to free atoms, and not to free molecules.", "A label such as H1 counts that element's sites, in the structure's order.", "Our list of phases has no other structure of this formula, so none was compared.", "Without a U, the gap in r²SCAN+rVV10 of a compound with moments on an open d shell can be several times too narrow.", "r²SCAN+rVV10 can choose the wrong magnetic order, or give one to a crystal that really has none."], "caution": "Some of these results are doubtful; see the notes after them.", "structure": {"cell": {"a": 9.952, "b": 10.017, "c": 9.985, "beta": 94.14}, "sites": [["Ni", "4e", 0, 0.2225, 0.25], ["H", "8f", 0.0372, 0.176, 0.0023], ["H", "8f", 0.0525, 0.4851, 0.1926], ["H", "8f", 0.0592, 0.0329, 0.8113], ["H", "8f", 0.075, 0.2901, 0.5002], ["H", "8f", 0.128, 0.3913, 0.9324], ["H", "8f", 0.2178, 0.0453, 0.6056], ["H", "8f", 0.2546, 0.2825, 0.1831], ["H", "8f", 0.2585, 0.1723, 0.3013], ["P", "8f", 0.2237, 0.4765, -0.0021], ["O", "4e", 0, 0.0209, 0.25], ["O", "4e", 0, 0.4283, 0.25], ["O", "8f", 0.0412, 0.2092, 0.453], ["O", "8f", 0.1482, 0.4261, 0.5828], ["O", "8f", 0.1711, 0.1087, 0.9237], ["O", "8f", 0.2023, 0.2152, 0.2286]], "relaxed_in": "r²SCAN+rVV10", "before_relaxation": {"source": "a measured one from the Crystallography Open Database", "space_group": "C2/c", "cell": {"a": 10.145, "b": 10.147, "c": 10.357, "beta": 92.63}, "sites": [["Ni", "4e", 0, 0.2352, 0.25], ["H", "8f", 0.034, 0.196, 0.011], ["H", "8f", 0.044, 0.478, 0.21], ["H", "8f", 0.047, 0.004, 0.793], ["H", "8f", 0.048, 0.287, 0.481], ["H", "8f", 0.16, 0.411, 0.939], ["H", "8f", 0.208, 0.051, 0.58], ["H", "8f", 0.243, 0.283, 0.208], ["H", "8f", 0.245, 0.194, 0.294], ["P", "8f", 0.2351, 0.4855, 0.006], ["O", "4e", 0, 0.0343, 0.25], ["O", "4e", 0, 0.4376, 0.25], ["O", "8f", 0.021, 0.2276, 0.4467], ["O", "8f", 0.1539, 0.4222, 0.5849], ["O", "8f", 0.1674, 0.1003, 0.9182], ["O", "8f", 0.2014, 0.2337, 0.2438]]}}, "values": {"formation_energy_eV_per_atom": -1.103, "energy_above_hull_meV_per_atom": 49, "cohesive_energy_eV_per_atom": 3.79, "band_gap_eV": 3.62, "gap_is_direct": true, "least_direct_gap_eV": 3.62, "density_g_per_cm3": 1.99, "volume_Å3_per_atom": 8.56, "magnetic_order": "ferromagnetic", "kind_of_order_is_decided_in_this_method": false, "net_moment_μB_per_formula_unit": 2.0, "dimensions_of_bonding": 0, "is_polar": false, "nearest_neighbours_Å": {"H–O": 0.98, "H–P": 1.4, "P–O": 1.52, "Ni–O": 2.02}, "neighbours": {"Ni": "6 O (1 at 2.02, 4 at 2.04 and 1 at 2.06 Å) [NiO₆ octahedron, angles 86 to 94°]", "H1, H2, H3, H4, H7 and H8": "1 O at 0.98 Å, facing 1 O at 1.70 to 1.75 Å (O–H···O 169 to 177°)", "H5 and H6": "1 P at 1.40 Å", "P": "2 H at 1.40 Å and 2 O at 1.52 and 1.53 Å (O–P–O 115°)", "O1, O2, O3 and O6": "2 H at 0.98 Å (108 to 113° apart) and 1 Ni at 2.02 to 2.06 Å", "O4 and O5": "1 P at 1.52 to 1.53 Å"}, "lowest_mixture_of_other_formulas": [{"formula": "H2O", "space_group": "R-3", "share_of_atoms": 0.442, "formation_energy_eV_per_atom": -1.067, "structure_is_from": "the Materials Project"}, {"formula": "(H3PO4)2·H2O", "space_group": "P2_1/c", "share_of_atoms": 0.417, "formation_energy_eV_per_atom": -1.559, "structure_is_from": "the Materials Project"}, {"formula": "H2", "space_group": "I4/mmm", "share_of_atoms": 0.082, "formation_energy_eV_per_atom": -0.004, "structure_is_from": "the Materials Project"}, {"formula": "Ni11P8", "space_group": "C2/c", "share_of_atoms": 0.06, "formation_energy_eV_per_atom": -0.518, "structure_is_by_analogy": true}], "energy_above_that_mixture_meV_per_atom": 49}, "measured": ["Measured at an unlisted temperature: a = 10.145 Å, b = 10.147 Å, c = 10.357 Å and β = 92.63° (Kuratieva et al., Acta Crystallographica C, 2002; COD 2013194). The relaxed volume is 6.8% smaller. In the measured cell, the relaxed fractional coordinates put every atom but H within 0.29 Å of its measured place, and every H within 0.39 Å. A measured place of H is often rough, above all where it was found with X-rays, which hardly see H and put it too near the atom that it is bonded to.", "Measured on Ni(H2PO2)2(H2O)6 (cubic): density 1.82 g/cm³.", "Measured on Ni(H2PO2)2(H2O)6 (phase not stated): density 1.82 g/cm³ (293 K).", "Measured: volume 9.18 Å³/atom (293 K, diffraction)."], "notes_on_the_results": {"notes": ["DFT reaches this structure both by itself and after a learned potential has taken the relaxation's first steps. No distortion of lower symmetry was looked for, except any that an order of spins or orbitals brings, so the crystal may be unstable against one.", "The lowest orders that were compared lie within 1 meV per magnetic atom of each other, so in this method the crystal would order only below about 10 K, if at all, unless other pairs of spins couple more strongly.", "Its volume ends 7% smaller than in the measured structure from which it began. The calculation leaves out thermal and zero-point expansion.", "The strongest bonds, judged by their lengths, form separate NiO₆H₁₂ and H₂PO₂ groups, and the shortest contact between those is H–O at 1.70 Å. Between atoms other than H it is O–O at 2.68 Å.", "The formation energy is relative to ferromagnetic fcc Ni, H₂ molecules, black P (measured enthalpies usually start from red P or else from white P, which lies higher) and O₂ molecules.", "The relaxed crystal is itself among the listed phases, one from the Materials Project, and the Materials Project or the COD lists a sample in its space group.", "The magnetic order is undecided, since the lowest states are too close to rank with confidence.", "The gap depends on the order: in r²SCAN+rVV10 and on the same k-points, another state, with opposed spins and no net moment, has a gap that is 0.11 eV wider.", "The band gap is direct, at Γ. Both edges of the gap belong to the minority spin."]}, "run_times": {"relaxation_and_ground_state": ["The learned potential PET-OMat, first guess at the structure, which DFT may not use (58 atoms): 24 s on 4 vCPUs (AMD EPYC).", "r²SCAN+rVV10 single point, 17 runs: from 10 s (58 atoms, 24 k-points, spin-polarised, light settings) to 48 s (116 atoms, 18 k-points, spin-polarised, light settings) on 16 vCPUs, summing to 6.3 min.", "r²SCAN+rVV10 relaxation, 4 runs (58 atoms, spin-polarised): from 16 s (16 k-points, 9 steps) to 84 s (96 k-points, 2 steps) on 16 vCPUs, summing to 3.8 min.", "r²SCAN+rVV10 single point with band energies, 2 runs (58 atoms, 96 k-points, spin-polarised): 15 s (bands at 5 k-points) and 70 s (bands at 54 k-points) on 16 vCPUs.", "Together these used 3.1 vCPU-hours."]}}